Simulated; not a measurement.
{"formula": "Li2PuF6", "space_group": "P-31m", "property": "orbital make-up of the electronic states", "method": {"name": "r²SCAN+U (U = 1 eV on Pu), with Löwdin's projections of the states", "program": "dft", "known_error": "We haven't tested it with a U on an f shell, and without a U another choice of orbitals often changes a share by 10 to 60% of itself, and typically moves a centre by 0.1 eV, or by 0.3 for an early metal's d and 0.7 for a metal's p."}, "notes": ["The DFT code projects the states on free atoms' orbitals, made orthogonal by Löwdin's method, and our own script averages over energy, so counts and shares are approximate.", "A shell's centre is the mean energy of the middle 80% of its filled states, over all its element's atoms, and its marks are the means around their 10% and 90% points. Its count includes its share of the bonds, so a formally empty shell has one too.", "What a shell has below the lowest energy that is counted, as in the 2s bands of N, O and F, is left out, so its count can be short.", "Energies are from the valence-band top, and states are counted down to −12 eV. A shell may have gaps between its marks, so its centre is a mean and needn't be a level. Weight in a distant band can pull a mark far out, and the centre too.", "The U lowers the filled states of the shell that it acts on and raises the empty ones, so these figures depend on its size.", "In reality the 5f states of Pu are much changed by spin–orbit coupling and by correlation, which are left out, so their figures are only a rough guide.", "The shares of the highest filled and the lowest empty state are means over any states that are degenerate with them. Those within 0.3 eV can differ, since a flatter band nearby can outweigh that state.", "The rest of the states lies in shells that aren't named, such as most elements' outer s, or in no orbital, as between the atoms. Most metals' empty p shells aren't projected on, so their neighbours' counts and shares take in part of that weight.", "The d shell of Pu is wide enough to take in part of the neighbours' states, so its weight in the filled states can be too high.", "The remaining notes are on the crystal's structure and ground state.", "r²SCAN+U can choose the wrong magnetic order, or give one to a crystal that really has none."], "caution": "The crystal's structure or ground state is in some doubt; see the notes after the results.", "values": {"filled_shells": {"Pu 6d": {"electrons_per_atom": 1.1, "centre_eV": -3.82, "lower_mark_eV": -4.5, "upper_mark_eV": -2.8}, "Pu 5f": {"electrons_per_atom": 4.6, "centre_eV": -1.2, "lower_mark_eV": -3.4, "upper_mark_eV": -0.1}, "F 2p": {"electrons_per_atom": 5.6, "centre_eV": -2.99, "lower_mark_eV": -4.3, "upper_mark_eV": -2.0}}, "shares_within_0.3_eV_of_the_valence_band_top_percent": {"Pu 5f": 77, "F 2p": 20, "the rest": 2}, "shares_within_0.3_eV_of_the_conduction_band_bottom_percent": {"Pu 5f": 93, "F 2p": 5, "the rest": 2}, "shares_of_the_highest_filled_state_percent": {"Pu 5f": 73, "F 2p": 24, "the rest": 2}, "shares_of_the_lowest_empty_state_percent": {"Pu 5f": 94, "F 2p": 4, "the rest": 2}, "other_spins_edge_below_the_valence_band_top_eV": 1.81, "other_spins_edge_above_the_conduction_band_bottom_eV": 0.97, "top_and_bottom_have_opposite_spins": false}, "structure": {"cell": {"a": 4.993, "c": 4.952}, "sites": [["Li", "2c", "1/3", "2/3", 0], ["Pu", "1b", 0, 0, 0.5], ["F", "6k", 0.3437, 0, 0.23]], "relaxed_in": "r²SCAN+U (U = 1 eV on Pu)", "starting_structure": "a calculated one from the Open Quantum Materials Database"}, "ground_state": {"method": "r²SCAN+U", "program": "dft", "energy_above_hull_meV_per_atom": 0, "magnetic_order": "ferromagnetic", "kind_of_order_is_decided_in_this_method": false}, "notes_on_the_results": {"notes": ["The remaining notes are on the crystal's structure and ground state.", "The ground state's moments on plutonium are the spins alone, without the orbital moments that spin–orbit coupling brings. The real moments on plutonium, and their order, may be quite different, or they may vanish.", "The magnetic order is undecided, since the lowest states are too close to rank with confidence.", "The electrons with a U may settle in several states, and this is the lowest that a search found in this cell."]}, "run_times": {"this_property": ["r²SCAN+U single point with density of states (9 atoms, 180 k-points, 1,859-point k-mesh for the density of states, spin-polarised): 13 s on 16 vCPUs (AMD EPYC)."]}}